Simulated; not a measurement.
{"material": "amorphous SiO₂/largely crystalline HfO₂ with an oxide layer of 50% Bi and 50% Sn, at 3.6×10¹⁴ cations/cm²", "family": "thinner and thicker dipole layers between amorphous silica and largely crystalline hafnia", "design": {"dopant": "Bi", "codopant": "Sn", "share": 50, "cations": 4}, "added_cations_1e14_per_cm2": {"Bi": 1.81, "Sn": 1.81}, "method": "Learned potentials made this structure. NEP89 quenched the two films, and PET-MAD relaxed them, and then, with every mass set to 25 u, melted the middle of the stack at 5000 K, held it at 3200 K for 4.5 ps, cooled it to 1400 K in 9 ps and then to 100 K, and relaxed it. r²SCAN at 500 eV (PAW, Γ point, dipole correction) then relaxed it for up to 12 steps, towards 0.12 eV/Å. Atoms tagged 0 stayed where the potentials put them, and those tagged 2 moved as one body. The undoped stacks' and crystalline oxides' values were calculated beforehand in the DFT code, with the same PAW files. A threshold shift is the vacuum step of a blank, which is the same stack with a layer of HfO₂, less this stack's. The blank's layer has as many cations as this one. What HSE06 adds to the blank is taken from a blank with eight. No cell was tested for whether bonds still join the silica to the hafnia.", "check_against_measurements": "At this dose the method failed its check. With La, Al and Y, mean shifts from the blank were 0.165 V off, where predicting no shift gives 0.166, though the three came out in the measured order. From the stack with no layer, which wasn't the check's zero, they were 0.05 V off. The measured values were interpolated or scaled from other doses, and the other elements and quantities are unchecked at this one. No measured shift was compared for Bi. No measured shift was compared for Sn.", "limits": "There is no silicon channel, gate metal or fixed charge, and the layer was put at the interface by hand. The potentials have no explicit long-range electrostatics. PET-MAD's energies favour large dipoles more than r²SCAN's do, so it probably exaggerates differences between layers. The slab's free faces can set its gap. The melt's height is fixed by an assumed volume for each oxide, which the added thickness mostly repeats.", "note": "This is one small glass. Its step scatters from glass to glass by 0.6 to 1.2 V, depending on the layer, so only the mean of many is a prediction. A state's shares are as the DFT code divides it among the atoms, and another division would give other shares.", "zero_of_the_shifts": "The blank only adds HfO₂ to HfO₂, which should shift nothing, yet its vacuum step lies 0.21 ± 0.05 V from that of the stack with no layer, for an unknown cause. So the zero of these shifts is unsure by about that much, and those from the blank were mostly more negative than the measured ones. This layer's mean shift is negative from the blank and positive from the stack with no layer, so the calculation doesn't show which way it moves a threshold.", "threshold_shift_of_all_cells_V": {"mean": -0.192, "standard_error": 0.061, "cells": 123, "mean_from_the_stack_with_no_layer": 0.01}, "r2SCAN": {"vacuum_step_hafnia_less_silica_eV": -1.251, "slab_gap_eV": 1.908, "highest_filled_state_shares": {"Si": 0.06, "O": 0.94, "Hf": 0.0, "Sn": 0.0, "Bi": 0.0}, "lowest_empty_state_shares": {"Si": 0.02, "O": 0.57, "Hf": 0.02, "Sn": 0.37, "Bi": 0.02}, "threshold_shift_V": -0.913, "largest_force_left_eV_per_angstrom": 0.593, "dopants": {"Bi": {"effective_coordination_number": 3.14, "oxygen_bond_angstrom": 2.172, "share_of_its_oxygens_on_Si": 0.0, "share_of_its_oxygens_on_Hf": 1.0}, "Sn": {"effective_coordination_number": 4.32, "oxygen_bond_angstrom": 2.018, "share_of_its_oxygens_on_Si": 0.43, "share_of_its_oxygens_on_Hf": 0.57}}, "Si_O_Si_bridges": 47, "oxygens_on_one_Si": 3, "O_O_bonds": 0}, "structure_from_the_learned_potentials": {"cell_angstrom": [10.5, 10.5, 28.0], "elements": "Si Si O O Si O Si O O O O O Si O O O Si O O O O Si O O Si O O O O O Si O O O O O O Si O O Si O O O Si O O O O O O Si O Si O O O Si O Si Si O Si Si Si Si Si O Si O Si O O O O Hf O Hf O O Hf O O Hf Hf Hf O Hf Hf O Hf O O O O O O O O Hf Hf O O O Hf Hf O Hf O O O O O Hf O O Hf Hf O O O Hf O O O O O Hf O O O Hf Hf O O O O Hf Hf Hf O O O O Sn O O O Bi O Bi Sn O O O", "tags": "11101100101010010100111100111001100011101110011100100000011110100000011022212222111112112111122221212221221222112112221111211121112221221121212111111111111", "positions_angstrom": [[9.709, 7.409, 11.587], [9.496, 4.53, 11.465], [9.518, 7.622, 9.993], [8.092, 8.083, 7.738], [0.164, 2.682, 9.149], [8.291, 7.772, 12.348], [3.524, 4.917, 7.763], [3.116, 3.634, 6.819], [1.973, 9.318, 10.148], [4.098, 6.416, 5.271], [4.491, 3.339, 11.435], [0.769, 2.7, 5.842], [1.695, 9.112, 11.731], [2.774, 8.664, 6.241], [2.64, 6.227, 7.404], [7.678, 1.538, 9.754], [5.498, 5.743, 5.903], [10.29, 3.948, 10.156], [1.29, 6.825, 5.315], [4.812, 10.078, 5.835], [4.179, 8.056, 9.992], [4.38, 4.654, 10.58], [10.256, 5.925, 11.895], [2.86, 1.804, 10.8], [6.309, 0.128, 6.029], [5.06, 5.32, 7.41], [5.55, 8.119, 12.313], [4.114, 5.935, 11.56], [3.318, 4.635, 9.335], [6.863, 2.955, 7.473], [2.055, 2.389, 6.798], [5.16, 1.995, 9.25], [2.919, 8.186, 12.317], [10.346, 6.828, 7.656], [1.585, 2.335, 8.356], [8.13, 5.674, 8.751], [1.593, 0.084, 12.351], [7.421, 0.932, 11.318], [4.387, 10.495, 10.739], [6.619, 6.899, 5.847], [1.466, 1.498, 11.499], [0.291, 1.503, 10.301], [6.81, 7.247, 10.289], [3.594, 10.123, 8.27], [2.75, 7.057, 6.01], [7.976, 5.01, 11.165], [5.785, 4.886, 9.812], [7.294, 9.795, 11.063], [6.418, 1.572, 5.27], [9.166, 7.465, 5.415], [8.563, 1.105, 12.472], [3.431, 10.082, 6.664], [10.021, 4.987, 5.905], [7.791, 7.989, 6.13], [2.642, 0.963, 6.3], [6.151, 4.342, 5.296], [6.517, 0.387, 7.614], [4.208, 7.535, 11.537], [0.294, 8.439, 12.132], [3.556, 9.556, 9.754], [4.579, 1.73, 10.817], [9.66, 3.036, 7.825], [7.121, 5.678, 10.002], [9.029, 7.041, 8.577], [10.364, 6.546, 6.045], [6.956, 3.012, 5.839], [6.589, 1.735, 8.5], [8.534, 3.008, 5.443], [9.867, 3.431, 6.25], [1.02, 2.474, 12.702], [6.968, 8.304, 11.504], [7.341, 9.453, 5.577], [5.913, 7.404, 22.724], [8.305, 9.153, 20.716], [3.105, 0.403, 22.671], [5.394, 3.872, 17.526], [5.584, 2.154, 20.913], [9.722, 0.4, 21.202], [5.912, 0.404, 22.724], [3.056, 9.155, 20.714], [0.157, 7.334, 17.265], [1.332, 2.103, 16.995], [1.67, 3.878, 18.77], [2.75, 2.123, 18.561], [0.154, 3.806, 17.284], [7.057, 9.153, 22.301], [1.664, 7.4, 18.774], [7.982, 2.159, 18.633], [4.471, 7.404, 21.197], [4.093, 5.518, 17.122], [2.689, 9.183, 18.552], [9.27, 5.537, 17.0], [5.205, 7.623, 15.347], [5.584, 5.653, 20.912], [3.055, 2.155, 20.715], [0.663, 0.4, 22.727], [3.055, 5.657, 20.715], [3.817, 9.468, 16.925], [8.353, 3.905, 22.676], [8.013, 5.604, 18.597], [1.808, 5.651, 22.302], [5.912, 3.905, 22.726], [0.333, 9.152, 20.914], [1.118, 9.15, 17.056], [7.058, 5.653, 22.302], [1.808, 2.152, 22.302], [6.936, 7.297, 18.851], [7.057, 2.153, 22.302], [0.663, 3.902, 22.73], [3.104, 3.904, 22.67], [9.86, 7.533, 15.292], [4.175, 7.461, 18.957], [8.305, 2.155, 20.718], [5.441, 7.23, 17.287], [9.033, 9.443, 16.98], [3.105, 7.404, 22.673], [9.721, 7.401, 21.202], [4.472, 3.905, 21.198], [4.161, 0.402, 19.053], [9.462, 3.942, 19.051], [6.875, 3.915, 18.972], [2.716, 5.647, 18.555], [0.333, 5.652, 20.915], [9.339, 2.134, 17.223], [4.112, 2.234, 17.103], [9.453, 7.417, 18.937], [0.332, 2.152, 20.917], [5.437, 0.495, 17.29], [4.182, 3.879, 19.13], [1.606, 0.408, 18.832], [0.665, 7.402, 22.727], [1.81, 9.15, 22.301], [9.721, 3.901, 21.203], [6.604, 2.25, 17.085], [8.354, 7.404, 22.677], [8.354, 0.402, 22.675], [6.892, 0.448, 18.857], [7.881, 9.154, 18.638], [4.472, 0.405, 21.199], [0.108, 0.467, 17.358], [5.583, 9.154, 20.911], [9.444, 0.351, 19.085], [8.305, 5.656, 20.717], [6.373, 9.097, 17.297], [8.81, 5.397, 14.86], [9.192, 3.745, 12.813], [5.623, 0.2, 15.294], [6.605, 5.53, 17.023], [4.198, 9.311, 14.779], [10.027, 0.536, 15.02], [8.709, 9.294, 14.886], [9.888, 2.155, 13.769], [10.078, 3.68, 15.221], [1.265, 5.647, 17.012], [5.978, 1.489, 11.764]]}, "structure_after_r2SCAN": {"cell_angstrom": [10.5, 10.5, 28.0], "elements": "Si Si O O Si O Si O O O O O Si O O O Si O O O O Si O O Si O O O O O Si O O O O O O Si O O Si O O O Si O O O O O O Si O Si O O O Si O Si Si O Si Si Si Si Si O Si O Si O O O O Hf O Hf O O Hf O O Hf Hf Hf O Hf Hf O Hf O O O O O O O O Hf Hf O O O Hf Hf O Hf O O O O O Hf O O Hf Hf O O O Hf O O O O O Hf O O O Hf Hf O O O O Hf Hf Hf O O O O Sn O O O Bi O Bi Sn O O O", "tags": "11101100101010010100111100111001100011101110011100100000011110100000011022212222111112112111122221212221221222112112221111211121112221221121212111111111111", "positions_angstrom": [[9.707, 7.38, 11.597], [9.456, 4.493, 11.469], [9.533, 7.571, 10.012], [8.092, 8.083, 7.738], [0.14, 2.622, 9.107], [8.267, 7.7, 12.323], [3.524, 4.917, 7.763], [3.116, 3.634, 6.819], [1.972, 9.259, 10.129], [4.098, 6.416, 5.271], [4.396, 3.262, 11.423], [0.769, 2.7, 5.842], [1.693, 9.072, 11.709], [2.774, 8.664, 6.241], [2.64, 6.227, 7.404], [7.684, 1.524, 9.731], [5.498, 5.743, 5.903], [10.239, 3.824, 10.226], [1.29, 6.825, 5.315], [4.812, 10.078, 5.835], [4.17, 8.002, 9.94], [4.363, 4.585, 10.571], [10.234, 5.873, 11.94], [2.833, 1.704, 10.658], [6.309, 0.128, 6.029], [5.06, 5.32, 7.41], [5.544, 8.076, 12.244], [4.12, 5.881, 11.55], [3.302, 4.627, 9.335], [6.863, 2.955, 7.473], [2.055, 2.389, 6.798], [5.158, 1.965, 9.243], [2.928, 8.15, 12.293], [10.346, 6.828, 7.656], [1.585, 2.335, 8.356], [8.13, 5.674, 8.751], [1.539, 0.063, 12.289], [7.39, 0.915, 11.255], [4.386, 10.426, 10.746], [6.619, 6.899, 5.847], [1.437, 1.408, 11.322], [0.236, 1.356, 10.163], [6.794, 7.191, 10.257], [3.594, 10.123, 8.27], [2.75, 7.057, 6.01], [7.948, 4.938, 11.163], [5.789, 4.783, 9.828], [7.323, 9.762, 11.081], [6.418, 1.572, 5.27], [9.166, 7.465, 5.415], [8.556, 1.192, 12.363], [3.431, 10.082, 6.664], [10.021, 4.987, 5.905], [7.791, 7.989, 6.13], [2.642, 0.963, 6.3], [6.151, 4.342, 5.296], [6.517, 0.387, 7.614], [4.191, 7.473, 11.471], [0.305, 8.387, 12.14], [3.556, 9.514, 9.729], [4.554, 1.671, 10.78], [9.66, 3.036, 7.825], [7.102, 5.618, 9.974], [9.029, 7.041, 8.577], [10.364, 6.546, 6.045], [6.956, 3.012, 5.839], [6.589, 1.735, 8.5], [8.534, 3.008, 5.443], [9.867, 3.431, 6.25], [0.936, 2.477, 12.434], [6.968, 8.258, 11.445], [7.341, 9.453, 5.577], [6.118, 7.115, 22.397], [8.511, 8.864, 20.39], [3.311, 0.114, 22.345], [5.622, 3.582, 17.187], [5.789, 1.865, 20.586], [9.928, 0.111, 20.876], [6.118, 0.115, 22.398], [3.261, 8.866, 20.388], [0.39, 7.146, 16.984], [1.585, 1.796, 16.726], [1.92, 3.604, 18.485], [3.023, 1.825, 18.254], [0.44, 3.499, 17.096], [7.262, 8.864, 21.975], [1.863, 7.165, 18.431], [8.22, 1.884, 18.315], [4.676, 7.115, 20.871], [4.3, 5.233, 16.806], [2.97, 8.932, 18.203], [9.443, 5.146, 16.572], [5.387, 7.381, 15.039], [5.789, 5.364, 20.585], [3.26, 1.866, 20.388], [0.869, 0.112, 22.401], [3.26, 5.368, 20.389], [4.076, 9.39, 16.536], [8.559, 3.616, 22.35], [8.219, 5.299, 18.259], [2.014, 5.362, 21.976], [6.118, 3.616, 22.399], [0.539, 8.863, 20.588], [1.39, 8.89, 16.668], [7.263, 5.364, 21.976], [2.014, 1.862, 21.976], [7.138, 6.967, 18.536], [7.263, 1.864, 21.976], [0.868, 3.613, 22.404], [3.309, 3.615, 22.344], [10.04, 7.065, 14.793], [4.372, 7.209, 18.569], [8.51, 1.866, 20.391], [5.67, 6.894, 16.96], [9.312, 8.974, 16.66], [3.31, 7.115, 22.347], [9.926, 7.112, 20.876], [4.677, 3.616, 20.872], [4.411, 0.117, 18.728], [9.669, 3.679, 18.734], [7.088, 3.628, 18.635], [2.934, 5.391, 18.241], [0.538, 5.363, 20.589], [9.598, 1.882, 16.904], [4.381, 1.915, 16.769], [9.658, 7.095, 18.594], [0.538, 1.863, 20.591], [5.73, 0.23, 17.035], [4.406, 3.579, 18.777], [1.843, 0.1, 18.522], [0.87, 7.112, 22.4], [2.015, 8.861, 21.975], [9.926, 3.612, 20.877], [6.87, 1.964, 16.754], [8.559, 7.115, 22.35], [8.56, 0.113, 22.348], [7.134, 0.156, 18.535], [8.095, 8.814, 18.351], [4.678, 0.116, 20.873], [0.354, 0.18, 17.076], [5.789, 8.866, 20.585], [9.659, 0.045, 18.724], [8.51, 5.367, 20.391], [6.603, 8.783, 17.006], [9.854, 5.157, 14.568], [9.182, 3.885, 13.008], [6.342, -0.197, 14.969], [6.824, 5.234, 16.67], [4.61, 9.153, 14.442], [9.923, 0.34, 14.773], [8.458, 9.233, 14.722], [9.959, 1.97, 13.608], [10.681, 3.407, 14.956], [1.433, 5.393, 16.699], [5.961, 1.451, 11.734]]}, "run_times": ["melt and quench of 2 cells with the learned potential PET-MAD, 64 runs (155 atoms): 1,879 to 5,284 s each on 4 vCPUs (AMD EPYC, Intel Xeon).", "r²SCAN relaxation, 128 runs (155 atoms): 81 to 1,087 s each on 16 vCPUs (AMD EPYC, Intel Xeon).", "HSE06 single point, 4 runs (155 atoms): 502 to 830 s each on 16 vCPUs (AMD EPYC, Intel Xeon)."]}